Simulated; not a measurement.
{"fragment": "SiHCl2", "formula": "SiHCl2", "covered_by": "PF3*, 5 in the cell, or 4.3 a nm²", "face": "CoSi(100)", "about": "Part of a network of reactions for the thermal atomic layer deposition of CoSi on itself. The slab was cut from the crystal at rev-vdW-DF2's lattice (a = 4.419 Å), and is 7.5 Å thick, with its lowest 50% of atoms held and Co and Si outermost. In rev-vdW-DF2 it had the lowest surface energy, by only 1 to 3%, of 29 endings of 6 low-index faces that aren't polar, each in its smallest cell, at chemical potentials midway between those of the film's equilibria with its two neighbouring solids. In rev-vdW-DF2's tests of this slab with Cl, CO and an adatom, a finer k-mesh than the energies' moved an energy of adsorption by up to 0.008 eV (0.5%), a wider cell (where the site was the same) by 0.005 eV (0.3%), and more held layers by 0.01 eV (0.7%), where the percentages are of those energies' mean size. The clean slab has no moment in rev-vdW-DF2, but r²SCAN+rVV10 has a magnetic state that is 20 meV an atom lower, which isn't used.", "method": "Plane-wave PAW DFT in our DFT code. rev-vdW-DF2 made the structures and vibrations, from starts that learned potentials proposed, and r²SCAN+rVV10, optB88-vdW and RPBE are single points on those structures. optB88-vdW is close kin to rev-vdW-DF2, so their agreement shows little. RPBE has no dispersion, so it binds large fragments too weakly, to the slab and to each other. A star marks what is adsorbed. Energies are electronic, with no zero-point energy unless they say so. PET-MAD ran with D3 dispersion. The slab is Co48Si48, with its lowest 48 atoms held, in a cell of 1.17 nm² by 25 Å, with a dipole correction. Its k-mesh is 2×2 shifted for structures and 3×3 for energies, which are extrapolated from a Gaussian smearing of 0.2 eV. Each energy had a search for lower electronic states. rev-vdW-DF2's also tested for a magnet, and the other methods have spin only where it found one. In a bond or a structure the slab's atoms are marked (s) and the layer's (l), and z is from the slab's highest atom under the layer alone. Atoms count as bonded within 1.22 times the sum of their covalent radii plus 0.1 Å, and hollows of different stacking aren't told apart. Wavenumbers are with the slab held still, so by the reduced mass the stretch of a bond to one of its atoms is too low, by up to about half where that atom is much the lighter. The layer is held still too, so the stretch of a heavy atom's bond to one of its light atoms can be several times too low. The layer's copies are spectators, and whatever the equation names is added to them. Every structure has that same count, which stay whole on the slab but are arranged anew, and its energy is taken against the layer alone, as its own search arranged it, which needn't be the lowest way. What is added can squeeze the spectators into the rest of a small cell, which can cost more than on a wide face at this coverage. Only a metal atom that is added, bare or in a complex, may bond to spectators, and not if one of its ligands is their like. Any other bond to one counts as another species, and so as another step. Whether such a layer would form, or last at a process's temperature, isn't tested here.", "the_layer_alone_in_rev-vdW-DF2": {"copies_by_their_bonds": {"P to 1 Co": 5}}, "known_errors": ["Against 9 binding energies of H, O and small molecules on Ru, Rh and Ir, derived from measurements, the mean absolute error was 0.33 eV (29% of the mean size) in rev-vdW-DF2, 0.49 (43%) in r²SCAN+rVV10, 0.33 (29%) in optB88-vdW and 0.29 (25%) in RPBE. In rev-vdW-DF2, all of them were too strong. RPBE's error is mostly that of NH₃ and two alkanes, which it binds too weakly or not at all. In rev-vdW-DF2, 7 differences between them of over 0.2 eV (0.61 on average) were 25% off, and 100% had the right sign. So rev-vdW-DF2 missed our pass mark (0.2 eV and 25%, with differences under 50% off and 85% right in sign). Trends between faces are barely tested. No measured case had a halogen, a precursor or a large ligand, or was on Mo or a compound.", "That check is of clean faces. Among spectators only two values were checked, water's binding among O on Ru and CO's barrier to burning among O on Rh (with 0.44 of a layer, against the measured 0.5), and the mean absolute error was 0.18 eV (20% of the mean size) in rev-vdW-DF2, 0.33 (37%) in r²SCAN+rVV10, 0.18 (21%) in optB88-vdW and 0.27 (30%) in RPBE. These are too few for a pass.", "A lower arrangement may exist. A fragment that is no step's reactant has seldom had such a start.", "Of 161 random states and tops on covered faces, a search twice as long from another seed found one lower by over 0.1 eV for 29 (18%), by 1.12 eV at most, and only a higher one for 25. It found one for 1 of the 2 that had none.", "In 14 random cases with no spin in the narrower cells, VASP's r²SCAN+rVV10 gave the saddles' heights over their two ends within 0.008 eV of this program's on average (1.0% of their mean size), and 0.04 eV at worst."], "search": "The learned potential PET-MAD relaxed 68 starts, and then 32 changes to the lowest. Some were set aside, as a spectator rose out of contact with the slab (17 starts); a spectator broke up (1 start). Another learned potential relaxed the lowest again. DFT relaxed 5 of the proposed structures.", "reaction": "2 HCl(g) + SiH4(g) → SiHCl2* + 2.5 H2(g)", "its_energy_eV": {"covered": {"rev-vdW-DF2": -2.36, "r²SCAN+rVV10": -2.61, "optB88-vdW": -2.48, "RPBE": -0.71, "range": "1.90 eV, 93% of their mean size (0.25 eV without RPBE)", "signs": "agree"}, "clean": {"rev-vdW-DF2": -3.11, "r²SCAN+rVV10": -3.41, "optB88-vdW": -2.99, "RPBE": -2.01}}, "rise_from_the_clean_face_eV": {"rev-vdW-DF2": 0.75, "r²SCAN+rVV10": 0.8, "optB88-vdW": 0.51, "RPBE": 1.3, "range": "0.79 eV, 94% of their mean size (0.29 eV without RPBE)", "signs": "agree"}, "in_rev-vdW-DF2": {"bonded": "Cl to 1 Si; Si to 1 Co", "bonded_on_the_clean_face": "Si to 2 Co and 3 Si; H to 1 Co; Cl to 1 Co", "bonds_to_the_slab_Å": {"Cl1–Si(s)": [2.52], "Si2–Co(s)": [2.2]}, "own_bonds_Å": {"Cl1–Si2": 2.21, "Si2–H3": 1.49, "Si2–Cl4": 2.08}, "bader_charge_e": -0.04, "bader_charges_e": {"Cl1": -0.67, "Si2": 1.95, "H3": -0.6, "Cl4": -0.71}, "work_function_eV": {"the_layer_alone": 5.52, "with_it": 5.64}, "wavenumbers_cm-1": "66 91 122 128 142 202 284 373 513 740 779 2174", "to_the_nearest_spectators_Å": ["Cl1–F(l) 2.93", "Cl4–F(l) 3.03", "Cl1–F(l) 3.08"], "structure_Å": "Cl1 0.00 0.00 2.43; Si2 2.18 -0.24 2.09; H3 2.61 1.02 2.75; Cl4 2.60 -1.70 3.52; Si(s) 0.23 0.55 -0.02; Co(s) 2.40 -0.50 -0.08; F(l) -0.31 -2.83 3.11; F(l) 5.46 -1.76 2.51; F(l) -2.80 -1.21 2.90"}, "run_times": ["a search for a fragment's layers with the learned potential PET-MAD (132 atoms): 3,594 s on 16 vCPUs (AMD EPYC).", "anneals by molecular dynamics, and relaxations with a learned potential, and not DFT (116 atoms): 90 s on one shared H100.", "relaxations with a learned potential, and not DFT, 2 runs (116 to 120 atoms): 2 s each on one shared H100.", "rev-vdW-DF2 relaxation of a slab in our DFT code, 9 runs (116 to 120 atoms): 84 to 425 s each on 16 vCPUs (AMD EPYC, Intel Xeon).", "rev-vdW-DF2 single point on a slab in our DFT code, with a search for lower electronic states, 4 runs (116 to 120 atoms): 25 to 1,473 s each on 16 vCPUs (AMD EPYC, Intel Xeon).", "a search for a fragment's poses with the learned potential PET-MAD (100 atoms): 663 s on 16 vCPUs (AMD EPYC).", "a search for a fragment's poses among spectators with the learned potential PET-MAD (120 atoms): 569 s on 16 vCPUs (AMD EPYC).", "r²SCAN+rVV10 single point on a slab in our DFT code, with a search for lower electronic states, 2 runs (116 to 120 atoms): 342 to 606 s each on 16 vCPUs (Intel Xeon).", "optB88-vdW single point on a slab in our DFT code, with a search for lower electronic states, 2 runs (116 to 120 atoms): 56 to 99 s each on 16 vCPUs (AMD EPYC).", "RPBE single point on a slab in our DFT code, with a search for lower electronic states, 2 runs (116 to 120 atoms): 47 to 52 s each on 16 vCPUs (AMD EPYC).", "rev-vdW-DF2 force constants of an adsorbate by finite differences in our DFT code (120 atoms): 583 s on 16 vCPUs (AMD EPYC)."]}